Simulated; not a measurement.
{"formula": "Er2Ge2O7", "space_group": "P4_12_12", "property": "point defect", "of": {"defect": "Er vacancy"}, "method": {"name": "r²SCAN supercell at one k-point, searched from several starting structures in PBEsol, corrected for its size, and set against HSE06's band edges", "program": "VASP 6.6.1, with our DFT code for the band edges and the permittivity, and pydefect 0.10.1 for the correction", "known_error": "This sort of defect wasn't checked systematically, but donors' levels deeper than 0.1 eV were 0.4 eV from measured ones on average, and anion vacancies' 0.6 eV, and localised holes were up to 0.8 eV too deep; formation energies were 0.5 eV off for Schottky and Frenkel pairs, nearly all in halides, and a like calculation of neutral oxygen vacancies was 0.8 eV off."}, "notes": ["Charges from +3 to −3 were calculated, in a supercell of 88 atoms whose images lie 9.6 Å apart. There, at one mean-value k-point, away from Γ, VASP relaxed 67 defect structures with PBEsol, and then, with r²SCAN, the best at each charge that the defect held. A relaxation stops, often at its first step in the second functional, once it is predicted to gain under 4 meV more in the first or 8 meV in the second, and that gain is counted. One that runs out of steps may have up to 50 meV left. The size correction (after Kumagai and Oba) uses a static permittivity of 10.1 to 11.7 by axis.", "Aligned by the mean electrostatic potential, HSE06's valence-band top lies 0.79 eV below r²SCAN's, and its conduction-band bottom 0.34 eV above r²SCAN's, whose gap is 4.65 eV with the supercell's settings. The 4f electrons of Er are held in the core, so any band edge, level or trapping that they would bring is left out. Unless it is said below, a deep level stays put while those edges move, so its depth changes by that edge's shift.", "The remaining notes are on the crystal's structure and ground state.", "A real form can lie above another if it is made at high pressure or temperature. DFT can also misrank two forms, as r²SCAN puts rutile above anatase, and hcp Co above bcc.", "Er is calculated as trivalent, with its 4f electrons held in the core, so their moment and levels are left out. Its PAW file is pslibrary's, regenerated with an added f projector that was set by agreement with VASP.", "The gap in r²SCAN is usually too narrow, but the 4f levels that are left out, above all Pr's and Tb's, can really lie inside a wide gap, and make the real one narrower still."], "caution": "Some of these results are doubtful; see the notes after them.", "values": {"host_band_gap_eV": 5.77, "stable_charges": null, "transition_levels": [{"charges": "0/-1", "above_valence_band_eV": null, "below_conduction_band_eV": null}, {"charges": "-1/-2", "above_valence_band_eV": null, "below_conduction_band_eV": null}, {"charges": "-2/-3", "above_valence_band_eV": 2.89, "below_conduction_band_eV": 2.88, "kind": "hole localised at the defect"}], "formation_energy_with_fermi_level_at_valence_band_top_eV": {"+1": 5.19, "0": null, "-1": 8.16, "-2": 10.08, "-3": 12.97}, "formation_energy_with_fermi_level_in_mid_gap_eV": 4.31, "growth_for_these_energies": {"favours_the_defect": "most", "chemical_potentials_from_elements_at_0_K_eV": {"Er": -8.77}, "in_equilibrium_with": ["O₂ gas at 1000 K and 1 bar", "solid GeO₂ from the Materials Project"]}, "opposite_growth": {"chemical_potentials_from_elements_at_0_K_eV": {"Er": -5.58}, "in_equilibrium_with": ["elemental Ge", "solid Er₂GeO₅ from the Materials Project"], "adds_to_formation_energy_eV": 3.19}, "unpaired_electrons_outside_4f_shells": {"-1": 0, "-2": 1, "-3": 0}, "capture_of_a_carrier": {"charge_before": -2, "captures": "electron", "zero_phonon_line_eV": 2.88, "relaxation_energy_eV": 1.38, "mean_phonon_energy_meV": 57, "huang_rhys_factor": 24.2, "classical_barrier_to_nonradiative_capture_eV": 0.4, "emission_peak_if_radiative_eV": 1.5, "emission_width_at_300_K_eV": 0.74}}, "structure": {"cell": {"a": 6.754, "c": 12.304}, "sites": [["Er", "8b", 0.1265, 0.3546, 0.1145], ["Ge", "8b", 0.1005, 0.151, 0.6315], ["O", "4a", 0.8041, 0.8041, 0], ["O", "8b", 0.0342, 0.0778, 0.872], ["O", "8b", 0.0645, 0.6623, 0.179], ["O", "8b", 0.1432, 0.3192, 0.2942]], "relaxed_in": "r²SCAN", "starting_structure": "a measured one from the Crystallography Open Database"}, "ground_state": {"method": "r²SCAN", "program": "our DFT code", "energy_above_hull_meV_per_atom": 16, "magnetic_order_without_4f_moments": "none"}, "notes_on_the_results": {"notes": ["The level (0/−1) isn't settled: at a charge of 0, its hole might trap itself in so polar a crystal, and no distortion that would trap it was calculated. Whatever that state's energy, the charges +1 and −1 cross 1.49 eV above the valence-band top and 4.28 eV below the conduction-band bottom, so the acceptor level is at least that deep. The level (−1/−2) isn't settled, since if the localised hole comes out too deep, it comes out too near the valence band. The crossing (−1/−3) doesn't depend on that, and lies 2.41 eV above the valence-band top. At the level (−2/−3) the hole is localised on a single O (one with 1 Er and 1 Ge neighbours). Its energy is taken from the orbital that it empties, in the distorted cell with that orbital filled, since r²SCAN would spread it out, and moves with the valence-band top from r²SCAN to HSE06.", "At a charge of −3, its 7 nearest O (at first 2.20 to 2.52 Å away) move by up to 0.4 Å outwards. At a charge of −1, one O atom nearby moves 1.0 Å, and then has 1 O at 1.49 Å, while one other O atom moves 0.8 Å. At a charge of +1, one O atom nearby moves 1.8 Å towards the site, and then has 2 O at 1.47 Å, while one other O atom moves 1.0 Å. At a charge of +3, one O atom nearby moves 1.7 Å towards the site, and then has 2 O at 1.42 to 1.63 Å, while 2 other O atoms move 1.1 to 1.4 Å, and 4 atoms have between them formed 2 O–O bonds of 1.41 Å. At a charge of −2 the defect has the localised hole. 71% of its orbital is on one O, with 12% on another O nearby. The first O's bond to Ge, of 1.73 Å, lengthens by 0.05 Å, and its bond to Er, of 2.19 Å, lengthens by 0.19 Å. The O moves 0.25 Å relative to those neighbours.", "At a charge of −2 the defect can capture an electron from the conduction-band bottom, which frees 2.88 eV. The atoms then move, by 3.5 amu^½ Å in mass-weighted distance, and give 1.38 eV to phonons, so the emission peaks at 1.50 eV. Of that relaxation, 0.37 eV is the correction for the cell's size, mostly for the ions' polarisation beyond it. The motion and its forces are only those within the cell. By the forces that set off that motion, the phonons' mean energy is 57 meV, and so the Huang–Rhys factor is 24. That makes the band 0.66 eV wide at half its height in the cold, and 0.74 eV at 300 K. The two states' parabolas cross 0.40 eV up, which is the classical barrier to capture without light. Any error in HSE06's gap passes into these energies. Stiff modes rule the phonons' mean energy, so the Huang–Rhys factor is a lower bound. The electron is taken from its band's edge, though by this method it first traps itself in this crystal, by perhaps 0.24 eV, which would lower the zero-phonon line by as much. In our tests in GaN, this method's emission peaks were 0.15 to 0.9 eV too low.", "At a charge of −1 at least one starting structure didn't settle, or rearranged the whole cell, and is left out. At a charge of −1 or above, the vacancy's holes can bond the anions around it in many ways. So further starting structures brought those anions together, or moved one towards the empty site. The most promising new structures, if any, were also relaxed in r²SCAN, and count where it finds them clearly lower. A still lower one isn't ruled out.", "These further numbers aren't settled. States at a charge of +2 and 0 aren't counted, since this method can't put a further, loosely held hole on the same footing as the trapped first one. If they are counted, then by r²SCAN's own states, at +3, +2, +1, 0, −1, −2 and −3, without the trapped one, (+3/+2) lies 0.41 eV above the valence-band top, (+2/+1) lies 1.13 eV above the valence-band top, (+1/0) lies 1.32 eV above the valence-band top and (0/−1) lies 1.65 eV above the valence-band top.", "At a charge of +3, but for the move of the valence-band top to HSE06's, holes are bound hardly more deeply than in the perfect crystal, if at all, and may lie on the host. So that charge isn't counted. By this method a hole also traps itself in the perfect crystal, by 0.91 eV, so no more than the rest of its depth binds it to the defect. Whether a charge more positive than 0 is stable isn't known, since that turns on an energy that this method can't give.", "These numbers aren't settled, and are only for information. The charges that came out stable are +3, +1, −1, −2 and −3. With the Fermi level at the valence-band top, the formation energy came out at 3.65 eV at a charge of +3 and 7.93 eV or less at 0. A bound isn't a run's energy, but that of the next charge with a weakly bound carrier added. Counted from the valence-band top, the runs put the level (+3/+1) at 0.77 eV, the level (+1/−1) at 1.49 eV and the level (−1/−2) at 1.92 eV.", "O₂ is taken as no richer than at 1000 K and 1 bar, and all else is at 0 K. With the Fermi level less than 1.45 eV below the conduction-band bottom its energy is below zero, so it would form until it had pushed the Fermi level back.", "The size correction reaches 2.0 eV, so the energy at a charge of −3 is less sure. Only the nearest neighbours are listed, so longer bonds may be left out. HSE06 often makes so wide a gap too narrow, by a few tenths of an eV or, in the widest, by over 2 eV, so levels may lie further from one edge or both than is given, and one just inside the true gap may be missed. The edges' error also passes into the formation energies of charged states, and of those with a shallow or localised carrier.", "The remaining notes are on the crystal's structure and ground state.", "The crystal lies 16 meV per atom above another structure of this formula, one built by analogy with a form of Ho₂Ge₂O₇, in space group Fd-3m."]}, "run_times": {"this_property": ["Our DFT code, r²SCAN single point (44 atoms, 16 k-points): 27 s on 4 vCPUs (Intel Xeon).", "Our DFT code, HSE06 single point (44 atoms, 8 k-points): 1.7 min on 16 vCPUs (Intel Xeon).", "Our DFT code, r²SCAN single point with band energies (44 atoms, 75 k-points, bands at 4 k-points): 20 s on 16 vCPUs (Intel Xeon).", "Our DFT code, r²SCAN DFPT Γ-point phonons, permittivity and Born charges with their ground state (44 atoms, 16 k-points, 72-point k-mesh for the field's response in a reduced basis): 38 min on 16 vCPUs (Intel Xeon).", "pydefect, finite-size charge corrections, 78 runs: 2 to 7 s each on 4 vCPUs, summing to 3.0 min.", "Its runs, timed or not, include those on the perfect crystal, and any on an element, but not those behind its hull of competing phases."]}}